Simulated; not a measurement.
{"material": "amorphous Y₀.₆Hf₀.₄O₁.₇ on monolayer MoS₂", "family": "amorphous insulators on monolayer channels", "design": {"channel": "MoS2", "host": "Y", "guest": "Hf", "share": 0.4, "nitrogen": 0}, "what": "one periodic stack of amorphous Y₀.₆Hf₀.₄O₁.₇ and monolayer MoS₂, with two interfaces", "formula": "Hf16Mo12Y24H8O72S24", "method": "A stack is periodic, with one perfect trigonal prismatic sheet of 12 formula units between the two faces of a film of the insulator. The film was melted and quenched alone by the learned potential PET-MAD, with every mass set to 25 u, and four hydrogens on each face, which extra anions balance (two H₂O in an oxide). Restraints kept it within 21 Å, the anions apart, and each hydrogen on an anion near its face. That potential, with D3's dispersion, laid the sheet on the film and set the stack's height. Then r²SCAN+rVV10 relaxed its atoms for up to about eight steps at Γ, and r²SCAN at one other k-point lined up the sheet and the film's middle by the potentials at their atoms. The insulator's edges are medians over 6 cells of the glass alone, which PET-MAD quenched and r²SCAN relaxed. They are from PBE0 with 1/ε∞ of exact exchange, in one snapshot of PET-MAD's zero-point and 300 K vibrations. The sheet is cut from the 2H crystal, as r²SCAN+rVV10 relaxes that. Its edges are the free sheet's in HSE06, each moved as spin–orbit coupling moves r²SCAN's. The code is our DFT code, but for the crystal, the spin–orbit shifts and the glass's ε∞, which are VASP's.", "check_against_measurements": {"summary": "This method failed its check, against 20 barriers for holes by photoemission on MoS₂ and WS₂ of one or more layers. A change of insulator was 1.31 eV off (root mean square), where 0.5 was allowed and predicting no change gives 1.28. The values were 1.0 eV off, and the worst, one each of TiO₂ and ZnO, 2.5 eV. Three changes of channel on silica were 0.95 eV off, against 0.57. Six conduction edges by internal photoemission were from 0.4 eV too low to 1.4 eV too high. These figures are from before hydrogen was tethered to the anions in the melt. The channel's gap, which the barrier for electrons subtracts, is unchecked, as are the density, the permittivity and the bonds.", "properties": {}}, "caveats": ["The barriers rest on the dipoles of the film's faces, which the potential and the assumed amount of hydrogen set, and the standard errors leave that out. The potential feels no long-range field, and nothing keeps a film unpolarised. So a stack's barriers are for the film's middle, between faces whose own can differ by 2 eV. An insulator that is grown on a sheet may meet it quite differently, and its screening of the sheet's gap isn't included.", "A stack has a gap if r²SCAN gives it over 0.3 eV at its one k-point. The others are averaged in, and the mean is unsound if they are the majority.", "By our own rule, a cell is partly crystallised if its cations' strongest Bragg peak is over half a perfect crystal's. Glassy ones have 0.15 to 0.4 of it, and some lie between.", "The hybrid's gaps of these glasses can miss those of real films by about 2 eV either way. Silica's is 9.9 eV against a measured 8.9 (Afanas'ev and Stesmans, 2000).", "The quick quench leaves defects in some films, such as molecules of water, or silicon with under four anions."], "this_stack": {"electron_barrier_ev": 3.244, "hole_barrier_ev": 0.663, "r2scan_gap_at_one_k_point_ev": 1.542}, "mean_of_all_stacks": {"electron_barrier_ev": 3.19, "hole_barrier_ev": 0.718, "percent_with_a_gap": 100.0}, "partly_crystallised": false, "strongest_bragg_peak_of_the_cations": 0.34, "closest_pair_across_without_hydrogen": {"atoms": "S–O", "angstrom": 2.67}, "hydrogens_on_no_anion": 0, "oxygens_with_two_or_more_hydrogens": 0, "quench_ps": 14.1, "structure_from_learned_potential": {"lattice_angstrom": [[11.0, 0.0, 0.0], [-5.5, 9.526, 0.0], [0.0, 0.0, 23.856]], "sites_fractional": [["Mo", 0.193, 0.6672, 0.0742], ["S", 0.8605, 0.3316, 0.0077], ["S", 0.8588, 0.3338, 0.1384], ["Mo", 0.36, 0.9999, 0.0736], ["S", 0.0276, 0.6688, 0.0083], ["S", 0.0246, 0.6643, 0.1387], ["Mo", 0.1925, 0.1684, 0.0744], ["S", 0.8575, 0.8318, 0.0105], ["S", 0.8572, 0.8317, 0.1396], ["Mo", 0.3593, 0.5022, 0.0737], ["S", 0.0254, 0.167, 0.0096], ["S", 0.0261, 0.1675, 0.14], ["Mo", 0.5263, 0.8351, 0.0739], ["S", 0.1916, 0.5, 0.0089], ["S", 0.1925, 0.5003, 0.1395], ["Mo", 0.5277, 0.3335, 0.0724], ["S", 0.1922, 0.0009, 0.0096], ["S", 0.1949, 0.0027, 0.1386], ["Mo", 0.691, 0.6643, 0.0741], ["S", 0.3583, 0.3341, 0.0085], ["S", 0.364, 0.3385, 0.1383], ["Mo", 0.8586, 0.0005, 0.0747], ["S", 0.5261, 0.6682, 0.0086], ["S", 0.5254, 0.6685, 0.1387], ["Mo", 0.6938, 0.166, 0.0732], ["S", 0.3596, 0.8336, 0.0087], ["S", 0.3599, 0.8346, 0.1396], ["Mo", 0.8604, 0.4987, 0.0721], ["S", 0.5263, 0.1653, 0.0079], ["S", 0.5275, 0.1672, 0.1373], ["Mo", 0.0258, 0.8328, 0.0745], ["S", 0.6933, 0.5005, 0.0072], ["S", 0.6958, 0.4972, 0.1368], ["Mo", 0.0254, 0.333, 0.0744], ["S", 0.6937, 0.9993, 0.0085], ["S", 0.6924, 0.0008, 0.1396], ["O", 0.389, 0.8286, 0.8368], ["O", 0.7664, 0.2209, 0.4931], ["O", 0.9316, 0.6429, 0.5552], ["O", 0.2307, 0.2994, 0.273], ["Y", 0.1823, 0.4641, 0.3035], ["Hf", 0.5904, 0.6834, 0.5008], ["Y", 0.2515, 0.6206, 0.4384], ["O", 0.5137, 0.7657, 0.4274], ["O", 0.3882, 0.6743, 0.6736], ["O", 0.3694, 0.5416, 0.4973], ["O", 0.7011, 0.3043, 0.3611], ["Y", 0.8991, 0.9195, 0.4034], ["Hf", 0.0937, 0.0646, 0.5404], ["O", 0.219, 0.8369, 0.7508], ["O", 0.2017, 0.6652, 0.2689], ["O", 0.5166, 0.4033, 0.3343], ["Hf", 0.4389, 0.0971, 0.564], ["Y", 0.8206, 0.7489, 0.2666], ["Hf", 0.9989, 0.7779, 0.7625], ["O", 0.0893, 0.2284, 0.6926], ["O", 0.2346, 0.2455, 0.4974], ["O", 0.4301, 0.0282, 0.4857], ["O", 0.0133, 0.1968, 0.5541], ["O", 0.836, 0.4988, 0.4502], ["O", 0.5009, 0.4846, 0.6981], ["Y", 0.2409, 0.9705, 0.6736], ["O", 0.5417, 0.751, 0.7754], ["O", 0.569, 0.5459, 0.4291], ["O", 0.4158, 0.5841, 0.2864], ["Hf", 0.9237, 0.9834, 0.8349], ["O", 0.6044, 0.8595, 0.533], ["O", 0.3313, 0.1621, 0.3789], ["Hf", 0.8276, 0.1873, 0.5714], ["O", 0.8155, 0.6351, 0.7144], ["O", 0.9936, 0.5894, 0.786], ["Hf", 0.2565, 0.4694, 0.6681], ["O", 0.7157, 0.4625, 0.6288], ["Hf", 0.1952, 0.3918, 0.5362], ["O", 0.0535, 0.8499, 0.2517], ["O", 0.0682, 0.9645, 0.4695], ["Hf", 0.4512, 0.4303, 0.2603], ["O", 0.8199, 0.7881, 0.7934], ["O", 0.7922, 0.7729, 0.4718], ["O", 0.4281, 0.2201, 0.2537], ["O", 0.5099, 0.0289, 0.377], ["O", 0.5247, 0.3061, 0.5424], ["O", 0.3091, 0.4913, 0.3816], ["Y", 0.7303, 0.5162, 0.3745], ["O", 0.0959, 0.4901, 0.6998], ["O", 0.6198, 0.5971, 0.5702], ["Y", 0.1622, 0.7046, 0.582], ["O", 0.738, 0.7232, 0.3524], ["Y", 0.9925, 0.2996, 0.7578], ["O", 0.6356, 0.5745, 0.2346], ["Y", 0.8398, 0.7169, 0.6212], ["O", 0.1837, 0.7523, 0.4873], ["Hf", 0.5052, 0.181, 0.3329], ["O", 0.0846, 0.9169, 0.8258], ["O", 0.0548, 0.732, 0.6547], ["O", 0.4539, 0.1984, 0.6451], ["Y", 0.8962, 0.3366, 0.418], ["Y", 0.3684, 0.3554, 0.4271], ["Y", 0.4061, 0.8549, 0.2961], ["O", 0.2943, 0.9712, 0.3076], ["O", 0.7907, 0.0637, 0.6368], ["O", 0.8872, 0.3727, 0.5971], ["Y", 0.9033, 0.4942, 0.6805], ["Hf", 0.6524, 0.6755, 0.7348], ["Y", 0.307, 0.6885, 0.7564], ["O", 0.0663, 0.1856, 0.8147], ["O", 0.0825, 0.4206, 0.4748], ["O", 0.0562, 0.531, 0.3687], ["Hf", 0.5309, 0.6636, 0.3612], ["Y", 0.757, 0.4198, 0.5386], ["Y", 0.269, 0.2655, 0.7768], ["O", 0.9398, 0.9943, 0.3103], ["Y", 0.775, 0.0622, 0.3153], ["Y", 0.6042, 0.9961, 0.4589], ["O", 0.9714, 0.9785, 0.915], ["O", 0.2615, 0.4579, 0.7606], ["O", 0.5993, 0.8473, 0.3153], ["O", 0.3539, 0.8954, 0.6099], ["O", 0.5602, 0.0987, 0.8066], ["O", 0.9522, 0.9447, 0.6008], ["O", 0.2803, 0.7728, 0.3727], ["O", 0.8038, 0.3116, 0.7335], ["Y", 0.2785, 0.9506, 0.4163], ["O", 0.5918, 0.0905, 0.2702], ["O", 0.5432, 0.9734, 0.7113], ["Y", 0.9739, 0.7231, 0.4729], ["O", 0.3102, 0.3727, 0.6063], ["Hf", 0.6289, 0.9625, 0.7923], ["O", 0.8794, 0.6021, 0.3033], ["O", 0.0382, 0.9415, 0.7099], ["Y", 0.1733, 0.0774, 0.2896], ["O", 0.3462, 0.2103, 0.8536], ["Hf", 0.5096, 0.4003, 0.6196], ["Y", 0.5781, 0.1837, 0.7208], ["Hf", 0.0842, 0.7022, 0.3235], ["O", 0.8124, 0.0721, 0.4044], ["O", 0.6144, 0.1001, 0.5845], ["O", 0.3484, 0.1275, 0.7463], ["O", 0.1884, 0.5228, 0.5936], ["O", 0.9388, 0.2929, 0.3089], ["O", 0.2304, 0.0348, 0.5807], ["Y", 0.5582, 0.8866, 0.6304], ["Hf", 0.9247, 0.0283, 0.679], ["O", 0.748, 0.9808, 0.857], ["O", 0.0431, 0.8182, 0.3819], ["Y", 0.3241, 0.0006, 0.8205], ["O", 0.7205, 0.8074, 0.6726], ["O", 0.8315, 0.0468, 0.7519], ["H", 0.6029, 0.1217, 0.2317], ["H", 0.0906, 0.8342, 0.2176], ["H", 0.4395, 0.1786, 0.2199], ["H", 0.8947, 0.3489, 0.3021], ["H", 0.4095, 0.7934, 0.8702], ["H", 0.3212, 0.2266, 0.8903], ["H", 0.0439, 0.9534, 0.9166], ["H", 0.9078, 0.5221, 0.8041]]}, "structure_after_r2scan": {"lattice_angstrom": [[11.0, 0.0, 0.0], [-5.5, 9.526, 0.0], [0.0, 0.0, 23.856]], "sites_fractional": [["Mo", 0.2379, 0.6872, 0.0745], ["S", 0.9063, 0.3532, 0.0078], ["S", 0.9036, 0.3532, 0.1393], ["Mo", 0.4042, 0.0203, 0.0741], ["S", 0.0721, 0.6887, 0.0087], ["S", 0.07, 0.6845, 0.1395], ["Mo", 0.2366, 0.1874, 0.0751], ["S", 0.9026, 0.851, 0.0103], ["S", 0.901, 0.851, 0.1409], ["Mo", 0.4043, 0.5223, 0.0744], ["S", 0.0707, 0.1864, 0.0093], ["S", 0.0696, 0.1862, 0.1405], ["Mo", 0.5716, 0.8547, 0.0733], ["S", 0.2375, 0.5205, 0.0089], ["S", 0.2371, 0.5206, 0.1404], ["Mo", 0.5723, 0.3537, 0.074], ["S", 0.2356, 0.0203, 0.0094], ["S", 0.2379, 0.0209, 0.1403], ["Mo", 0.736, 0.6847, 0.0748], ["S", 0.4037, 0.3541, 0.0095], ["S", 0.4063, 0.3569, 0.1397], ["Mo", 0.9042, 0.0195, 0.0746], ["S", 0.571, 0.6868, 0.0083], ["S", 0.571, 0.69, 0.1391], ["Mo", 0.739, 0.1863, 0.0729], ["S", 0.4036, 0.8538, 0.0084], ["S", 0.4054, 0.8543, 0.14], ["Mo", 0.9046, 0.5196, 0.073], ["S", 0.5707, 0.1864, 0.008], ["S", 0.5741, 0.1864, 0.1378], ["Mo", 0.0698, 0.8527, 0.0753], ["S", 0.7372, 0.5198, 0.008], ["S", 0.7399, 0.5185, 0.139], ["Mo", 0.0714, 0.3532, 0.0747], ["S", 0.7402, 0.0198, 0.0077], ["S", 0.7376, 0.0205, 0.1395], ["O", 0.381, 0.829, 0.8368], ["O", 0.7485, 0.2095, 0.4947], ["O", 0.915, 0.6381, 0.5546], ["O", 0.2323, 0.2855, 0.2685], ["Y", 0.1746, 0.4537, 0.2999], ["Hf", 0.5719, 0.6774, 0.5006], ["Y", 0.2341, 0.6126, 0.436], ["O", 0.492, 0.7579, 0.4258], ["O", 0.3763, 0.6685, 0.6724], ["O", 0.3523, 0.5353, 0.4955], ["O", 0.6881, 0.2934, 0.3648], ["Y", 0.8829, 0.9116, 0.4029], ["Hf", 0.079, 0.0597, 0.5411], ["O", 0.1982, 0.8262, 0.7525], ["O", 0.1889, 0.6579, 0.27], ["O", 0.5014, 0.3898, 0.3358], ["Hf", 0.4259, 0.0935, 0.5667], ["Y", 0.8172, 0.7387, 0.2697], ["Hf", 0.9811, 0.7694, 0.766], ["O", 0.0746, 0.2218, 0.6931], ["O", 0.2189, 0.2391, 0.4967], ["O", 0.4194, 0.0227, 0.4884], ["O", 0.9986, 0.1925, 0.5546], ["O", 0.8249, 0.4917, 0.4507], ["O", 0.4888, 0.4777, 0.6993], ["Y", 0.22, 0.9586, 0.674], ["O", 0.5293, 0.7452, 0.777], ["O", 0.5508, 0.5383, 0.4291], ["O", 0.4075, 0.5751, 0.2846], ["Hf", 0.9095, 0.9828, 0.8343], ["O", 0.5899, 0.8576, 0.5313], ["O", 0.3024, 0.1453, 0.3754], ["Hf", 0.8111, 0.1795, 0.5732], ["O", 0.8019, 0.6312, 0.7149], ["O", 0.9668, 0.575, 0.7871], ["Hf", 0.2398, 0.4647, 0.6673], ["O", 0.702, 0.4606, 0.6281], ["Hf", 0.1797, 0.3868, 0.5361], ["O", 0.0521, 0.8327, 0.2586], ["O", 0.052, 0.9566, 0.4698], ["Hf", 0.4506, 0.4242, 0.2594], ["O", 0.804, 0.7826, 0.7954], ["O", 0.7729, 0.7646, 0.4696], ["O", 0.4862, 0.2534, 0.2461], ["O", 0.4783, 0.018, 0.3769], ["O", 0.511, 0.3017, 0.5427], ["O", 0.2955, 0.4846, 0.3791], ["Y", 0.7107, 0.5041, 0.3778], ["O", 0.0809, 0.4868, 0.6995], ["O", 0.6016, 0.5948, 0.5703], ["Y", 0.1477, 0.7005, 0.5807], ["O", 0.7226, 0.7134, 0.3522], ["Y", 0.9795, 0.2997, 0.7582], ["O", 0.6312, 0.5767, 0.2323], ["Y", 0.8253, 0.7125, 0.6222], ["O", 0.1666, 0.7464, 0.4852], ["Hf", 0.4944, 0.1779, 0.3306], ["O", 0.0678, 0.9108, 0.8285], ["O", 0.0406, 0.7269, 0.6528], ["O", 0.4353, 0.1954, 0.6455], ["Y", 0.8787, 0.3245, 0.42], ["Y", 0.3509, 0.3476, 0.4261], ["Y", 0.3941, 0.8576, 0.2973], ["O", 0.3208, 0.0072, 0.2859], ["O", 0.7762, 0.055, 0.638], ["O", 0.8735, 0.3666, 0.5976], ["Y", 0.8875, 0.4894, 0.6807], ["Hf", 0.6387, 0.6692, 0.7362], ["Y", 0.3009, 0.689, 0.755], ["O", 0.0535, 0.1839, 0.8135], ["O", 0.0674, 0.4166, 0.4751], ["O", 0.0465, 0.5088, 0.3671], ["Hf", 0.5169, 0.6584, 0.3603], ["Y", 0.7427, 0.4129, 0.5398], ["Y", 0.2536, 0.259, 0.7727], ["O", 0.9245, 0.9794, 0.3084], ["Y", 0.7694, 0.0563, 0.3115], ["Y", 0.5882, 0.9899, 0.4565], ["O", 0.9762, 0.9984, 0.915], ["O", 0.2485, 0.4556, 0.7591], ["O", 0.584, 0.8442, 0.317], ["O", 0.3392, 0.8895, 0.6107], ["O", 0.5474, 0.0967, 0.806], ["O", 0.9398, 0.9411, 0.6022], ["O", 0.2539, 0.774, 0.3715], ["O", 0.7877, 0.3021, 0.7314], ["Y", 0.26, 0.9455, 0.4233], ["O", 0.5972, 0.0891, 0.2725], ["O", 0.5213, 0.9569, 0.7139], ["Y", 0.9543, 0.7159, 0.4733], ["O", 0.2954, 0.3684, 0.606], ["Hf", 0.6132, 0.9568, 0.7948], ["O", 0.8579, 0.5811, 0.3063], ["O", 0.0202, 0.9315, 0.712], ["Y", 0.1598, 0.0653, 0.2958], ["O", 0.3214, 0.2008, 0.8524], ["Hf", 0.4948, 0.3969, 0.62], ["Y", 0.5624, 0.1715, 0.7184], ["Hf", 0.0629, 0.678, 0.3264], ["O", 0.8015, 0.0706, 0.4016], ["O", 0.6008, 0.1011, 0.592], ["O", 0.3329, 0.1175, 0.7452], ["O", 0.1731, 0.5186, 0.5929], ["O", 0.935, 0.2824, 0.2952], ["O", 0.215, 0.0267, 0.5798], ["Y", 0.5432, 0.8789, 0.6313], ["Hf", 0.909, 0.0209, 0.6811], ["O", 0.7334, 0.9746, 0.8597], ["O", 0.0277, 0.8126, 0.3789], ["Y", 0.3091, 0.9965, 0.8203], ["O", 0.706, 0.8011, 0.674], ["O", 0.8168, 0.0399, 0.7545], ["H", 0.6054, 0.137, 0.2375], ["H", 0.1062, 0.8235, 0.2288], ["H", 0.4254, 0.1696, 0.2251], ["H", 0.889, 0.3381, 0.2936], ["H", 0.3977, 0.7878, 0.8694], ["H", 0.265, 0.1997, 0.8835], ["H", 0.0433, 0.9665, 0.9115], ["H", 0.8765, 0.5064, 0.8019]]}, "definitions": "The barrier for holes is the channel's valence edge less the insulator's, and that for electrons is the insulator's conduction edge less the channel's. By our own rule, the glass's valence edge passes over one filled level for every 20 anions, which in oxides usually puts it 0.2 to 0.7 eV under the highest, and with nitrogen can put it further. Its conduction edge passes over up to as many empty levels that are spread over fewer than ten atoms.", "run_times": ["r²SCAN and HSE06 on the channel in our DFT code, 2 runs (3 to 12 atoms): 8 to 30 s each on 16 vCPUs (AMD EPYC, Intel Xeon).", "melt, quench and vibrations of the glass with PET-MAD, 6 runs (100 atoms): 817 to 2,435 s each on 4 vCPUs (AMD EPYC, Intel Xeon).", "r²SCAN relaxation of the glass in our DFT code, 6 runs (100 atoms): 162 to 617 s each on 16 vCPUs (AMD EPYC, Intel Xeon).", "levels of the glass in our DFT code, once with HSE06 and twice with dielectric-dependent PBE0, 6 runs (100 atoms): 438 to 1,400 s each on 16 vCPUs (AMD EPYC, Intel Xeon).", "melt and quench of the film with PET-MAD, 16 runs (120 atoms): 1,309 to 3,450 s each on 4 vCPUs (AMD EPYC).", "relaxation of the sheet on the film with PET-MAD and D3, 16 runs (156 atoms): 370 to 601 s each on 4 vCPUs (AMD EPYC).", "r²SCAN+rVV10 relaxation of the stack in our DFT code, 16 runs (156 atoms): 68 to 135 s each on 16 vCPUs (AMD EPYC, Intel Xeon)."]}